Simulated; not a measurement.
{"formula": "Cs5BiMo4O16", "space_group": "C2/c", "property": "point defect", "of": {"defect": "F on O's site", "site": ["O", "8f", 0.1996, 0.4388, 0.4862]}, "method": {"name": "r²SCAN supercell at one k-point, searched from several starting structures in PBEsol, corrected for its size, and set against HSE06's band edges", "program": "VASP 6.6.1, with our DFT code for the band edges and the permittivity, and pydefect 0.10.1 for the correction"}, "notes": ["The remaining notes are on the crystal's structure and ground state.", "With spin–orbit coupling a gap in r²SCAN is usually too narrow, so it needn't be nearer the real one than the gap without."], "caution": "Some of these results are doubtful; see the notes after them.", "values": {"host_band_gap_eV": 4.87, "stable_charges": [1, 0, -1], "transition_levels": [{"charges": "+1/0", "above_valence_band_eV": 3.56, "below_conduction_band_eV": 1.31}, {"charges": "0/-1", "above_valence_band_eV": 4.35, "below_conduction_band_eV": 0.52}], "formation_energy_with_fermi_level_at_valence_band_top_eV": {"+1": -2.24, "0": 1.32, "-1": 5.67}, "formation_energy_with_fermi_level_in_mid_gap_eV": 0.19, "growth_for_these_energies": {"favours_the_defect": "most", "chemical_potentials_from_elements_at_0_K_eV": {"F": -3.64, "O": -2.48}, "in_equilibrium_with": ["elemental Bi", "solid Cs₂MoO₄ from the Materials Project", "solid MoO₂ from the Materials Project", "solid Cs₃Mo₂O₆F₃ from the Materials Project"]}, "unpaired_electrons": {"+1": 0, "0": 1, "-1": 0}, "capture_of_a_carrier": {"charge_before": 0, "captures": "hole", "zero_phonon_line_eV": 3.56, "relaxation_energy_eV": 1.73, "mean_phonon_energy_meV": 55, "huang_rhys_factor": null, "classical_barrier_to_nonradiative_capture_eV": 0.49, "emission_peak_if_radiative_eV": 1.83, "emission_width_at_300_K_eV": 0.82}}, "structure": {"cell": {"a": 8.393, "b": 25.449, "c": 10.475, "beta": 109.98}, "sites": [["Cs", "4e", 0, 0.0606, 0.25], ["Cs", "8f", 0.1106, 0.4405, 0.9434], ["Cs", "8f", 0.121, 0.1879, 0.948], ["Bi", "4e", 0, 0.3043, 0.25], ["Mo", "8f", 0.2094, 0.3122, 0.6386], ["Mo", "8f", 0.2247, 0.0725, 0.6468], ["O", "8f", 0.0027, 0.0753, 0.5799], ["O", "8f", 0.0268, 0.31, 0.4829], ["O", "8f", 0.1084, 0.1792, 0.4024], ["O", "8f", 0.1918, 0.363, 0.7453], ["O", "8f", 0.1893, 0.3658, 0.2648], ["O", "8f", 0.1996, 0.4388, 0.4862], ["O", "8f", 0.2119, 0.4809, 0.2419], ["O", "8f", 0.2284, 0.2511, 0.727]], "relaxed_in": "r²SCAN", "starting_structure": "a calculated one from the Materials Project"}, "ground_state": {"method": "r²SCAN", "program": "our DFT code", "energy_above_hull_meV_per_atom": 0, "magnetic_order": "none"}, "notes_on_the_results": {"notes": ["Charges from +1 to −1 were calculated, in a supercell of 104 atoms whose images lie 11.0 Å apart. There, at one mean-value k-point, away from Γ, VASP relaxed twelve defect structures with PBEsol, and then, with r²SCAN, the best at each charge that the defect held. A relaxation stops, often at its first step in the second functional, once it is predicted to gain under 4 meV more in the first or 8 meV in the second, and that gain is counted. One that runs out of steps may have up to 50 meV left. The size correction (after Kumagai and Oba) uses a static permittivity of 7.6 to 14.1 by axis. Of three sites it is on the one that is lowest at a charge of +1, by 0.00 and 0.16 eV in PBEsol. Its other charges were started only there, and on another site its levels may differ. Of the eight sites that O has, only three were calculated.", "Aligned by the mean electrostatic potential, HSE06's valence-band top lies 0.55 eV below r²SCAN's, and its conduction-band bottom 0.30 eV above r²SCAN's, whose gap is 4.03 eV with the supercell's settings. These values leave out spin–orbit coupling, which narrows the ground state's gap by 0.45 eV. Unless it is said below, a deep level stays put while those edges move, so its depth changes by that edge's shift.", "At a charge of +1, it has 1 Mo at 1.92 Å, where O had 1 Mo at 1.74 Å, and one O atom has moved 1.0 Å towards the defect's site. At a charge of 0, with one unpaired electron and 80% of the atoms' spin on one Mo, it has 1 Mo at 1.95 Å, where O had 1 Mo at 1.74 Å, and lies 0.6 Å off the site. At a charge of −1, it has 1 Mo at 2.01 Å, 1 Bi at 2.70 Å and 1 Cs at 2.93 Å, where O had 1 Mo at 1.74 Å and 1 Cs at 2.94 Å, and lies 1.3 Å off the site.", "At a charge of 0 the defect can capture a hole from the valence-band top, which frees 3.56 eV. The atoms then move, by 11.0 amu^½ Å in mass-weighted distance, and give 1.73 eV to phonons, so the emission peaks at 1.83 eV. Of that relaxation, 0.34 eV is the correction for the cell's size, mostly for the ions' polarisation beyond it. The motion and its forces are only those within the cell. By the forces that set off that motion, the phonons' mean energy is 55 meV, and so the Huang–Rhys factor is 32. That makes the band 0.72 eV wide at half its height in the cold, and 0.82 eV at 300 K. The two states' parabolas cross 0.49 eV up, which is the classical barrier to capture without light. Any error in HSE06's gap passes into these energies. Stiff modes rule the phonons' mean energy, and far softer ones the atoms' motion, so that Huang–Rhys factor can't be trusted. The hole is taken from its band's edge, though by this method it first traps itself in this crystal, by 0.84 eV, which would lower the zero-phonon line by as much. In our tests in GaN, this method's emission peaks were 0.15 to 0.9 eV too low.", "F₂ and O₂ are taken as no richer than at 1000 K and 1 bar, and all else is at 0 K. With the Fermi level less than 2.24 eV above the valence-band top its energy is below zero, so it would form until it had pushed the Fermi level back.", "By this method, the last electron at a charge of −1 is bound hardly more deeply, if at all, than one that traps itself in the perfect crystal, which gains 0.87 eV with its self-interaction avoided. So it may belong or pass to the host, and that charge may not be stable. Only the nearest neighbours are listed, so longer bonds may be left out. In such a compound of Bi and Mo, HSE06's gap may be too wide as well as too narrow, and the levels' depths err with it. The edges' error also passes into the formation energies of charged states, and of those with a shallow or localised carrier.", "The remaining notes are on the crystal's structure and ground state.", "The ground state's band edges weren't searched for again with spin–orbit coupling, so its gap with that may be too wide.", "Without spin–orbit coupling, a wide gap in r²SCAN of an oxide of Bi is typically within about 10% of the measured edge of absorption."], "on_the_method": {"known_error": "Twenty donors' levels were 0.15 eV from measured ones on average, but the seven deeper than 0.1 eV were 0.4 off and the worst 1.4; formation energies were 0.5 eV off for Schottky and Frenkel pairs, nearly all in halides, and a like calculation of neutral oxygen vacancies was 0.8 eV off."}}, "run_times": {"this_property": ["Our DFT code, r²SCAN single point (52 atoms, 10 k-points): 12 s on 16 vCPUs (AMD EPYC).", "Our DFT code, HSE06 single point with band energies (52 atoms, 6 k-points, bands at 1 k-point): 6.3 min on 32 vCPUs (Intel Xeon).", "Our DFT code, r²SCAN single point with band energies (52 atoms, 20 k-points, bands at 4 k-points): 53 s on 16 vCPUs (Intel Xeon).", "Our DFT code, r²SCAN DFPT Γ-point phonons, permittivity and Born charges with their ground state (52 atoms, 10 k-points, further k-points of its own for the field's response): 4.5 min on 16 vCPUs (AMD EPYC).", "pydefect, finite-size charge corrections, 13 runs: 2 to 4 s each on 4 vCPUs (AMD EPYC), summing to 35 s.", "Its runs, timed or not, include those on the perfect crystal, and any on an element, but not those behind its hull of competing phases."]}}